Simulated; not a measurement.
{"formula": "NiRh4Ir2Pt2", "space_group": "C2/m", "property": "electric field gradients and quadrupole couplings", "method": {"name": "r²SCAN", "program": "our DFT code", "known_error": "These runs use our DFT code's usual PAW data, as the ground state did."}, "notes": ["The gradients are for atoms at rest. Vzz is the tensor's principal value of largest size. A coupling is the size of eQVzz/h, for the isotope's tabulated quadrupole moment Q (Stone, IAEA, INDC(NDS)-0833, 2021). A site's number counts its element's sites in the structure's order.", "Spin–orbit coupling is left out, which can move the gradients at and beside Ir and Pt. In our tests it moved some heavy elements' by next to nothing, and Bi's in Bi₂Se₃ by over half.", "We haven't compared a gradient at Pt with measurement, so the known error doesn't cover it.", "The gradients are those of the magnetic state, whose order, uneven filling of the orbitals or slight distortion can give a site a gradient or an asymmetry that the structure's symmetry forbids. Where it makes a site's atoms differ, the largest is given. An NQR line leaves out the hyperfine field of that order, which would split it.", "The remaining notes are on the crystal's structure and ground state.", "r²SCAN can give a metal moments that are too large, or that the real one lacks, and can choose the wrong order."], "caution": "Some of these results are doubtful; see the notes after them.", "values": {"sites": {"Ni": {"Vzz_1e21_V_per_m2": -0.87, "asymmetry": 0.23, "isotope": "61Ni", "quadrupole_coupling_size_MHz": 3.4, "highest_NQR_line_MHz": 1.72}, "Rh1": {"Vzz_1e21_V_per_m2": 1.51, "asymmetry": 0.45}, "Rh2": {"Vzz_1e21_V_per_m2": 0.97, "asymmetry": 0.17}, "Ir": {"Vzz_1e21_V_per_m2": -5.19, "asymmetry": 0.32, "Vzz_axis": "at 48° to its shortest bond (to Rh)", "isotope": "191Ir", "quadrupole_coupling_size_MHz": 102, "highest_NQR_line_MHz": 52.0}, "Pt": {"Vzz_1e21_V_per_m2": -0.63, "asymmetry": 0.37}}}, "structure": {"cell": {"a": 11.446, "b": 3.817, "c": 6.041, "beta": 108.55}, "sites": [["Ni", "2a", 0, 0, 0], ["Rh", "4i", 0.2177, 0, 0.3248], ["Rh", "4i", 0.4442, 0, 0.6784], ["Ir", "4i", 0.3335, 0, 0.0025], ["Pt", "4i", 0.1111, 0, 0.6687]], "relaxed_in": "r²SCAN", "starting_structure": "a calculated one from the Alexandria database"}, "ground_state": {"method": "r²SCAN", "program": "our DFT code", "energy_above_hull_meV_per_atom": 57, "magnetic_order": "antiferromagnetic"}, "notes_on_the_results": {"notes": ["By Löwdin's projections in our DFT code, Ir's d orbitals hold 7.84 electrons, and dxy + dx²−y² − (dxz + dyz)/2 − dz² is −0.02, with z along the axis of Vzz. These counts move charge from anions to cations, so they compare only between sites with like neighbours, and to about 0.03 electron. A positive imbalance makes Vzz more positive, but uneven p orbitals, which aren't counted, often outweigh it.", "The gradient at Pt is what is left of large parts that cancel.", "The gradient at Ir is less sure than the known error says.", "The gradient at Ni is less sure than the known error says. In our repeats of gradients over 0.3 × 10²¹ V/m² that passed our other checks, our DFT code's and VASP's sizes differed by over a quarter at 17 of 48 sites of Ni, against 4% of the sites of most other elements.", "At Ni, Rh1, Rh2 and Pt, a coarser mesh of k-points may change the gradient by up to a quarter, or by 0.04 × 10²¹ V/m² where it is small."]}, "run_times": {"this_property": ["Our DFT code, r²SCAN single point with electric field gradients (18 atoms, 864 k-points, spin-polarised): 5.6 min on 16 vCPUs (Intel Xeon).", "Our DFT code, r²SCAN single point with electric field gradients on a coarser k-mesh as a check (18 atoms, 432 k-points, spin-polarised): 4.2 min on 16 vCPUs (Intel Xeon).", "Our DFT code, r²SCAN single point (18 atoms, 432 k-points, spin-polarised): 96 s on 16 vCPUs (AMD EPYC).", "Together these used 3.0 vCPU-hours."]}}